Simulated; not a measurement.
{"formula": "CsNa3P4O12·4H2O", "space_group": "Imm2", "property": "Pockels effect", "method": {"name": "r²SCAN perturbation theory for χ⁽²⁾, the Raman tensors, the Born charges and the vibrations at Γ, in a clamped cell at 0 K and at low optical frequency", "program": "The DFT code, with our own scripts for combining those by Veithen, Gonze and Ghosez's formula", "known_error": "In our tests on ten bulk crystals with gaps over 1.5 eV in r²SCAN, a main entry was typically 16% from the measured one and 0.6 to 1.3 times it, but three or four times off against films of AlN and GaN, and other entries were rougher."}, "notes": ["r is in Voigt's notation, with x, y and z along a, b and c. Symmetry gives the entries that aren't listed, and all change sign in the inverted crystal.", "Each largest value is over all polarisations of the light and directions of the field. The field's sense, which isn't given, is the one that makes r positive, and its parts' signs follow that.", "A field E changes the refractive index n by −n³rE/2.", "The groups that contain hydrogen are held in one orientation here. In a real crystal such groups often turn or are disordered, which can average their share of the effect away.", "The remaining notes are on the crystal's structure and ground state.", "The gap in r²SCAN is typically 20 to 30% too narrow, by our tests."], "values": {"largest_r_pm_per_V": 1.58, "largest_n3r_pm_per_V": 5.26, "largest_n3r_over_the_permittivity_along_the_field_pm_per_V": 1.25, "of_the_largest_r": {"light_polarised": "along a", "field": "along c", "electrons_part_pm_per_V": 0.48, "ions_part_pm_per_V": 1.1, "clamped_permittivity_along_the_field": 4.2, "vibrations_that_give_most": [{"frequency_cm-1": 192, "part_pm_per_V": 0.3, "kinetic_energy": "65% on O and 29% on Na"}, {"frequency_cm-1": 150, "part_pm_per_V": 0.25, "kinetic_energy": "71% on Na and 26% on O"}]}, "r_pm_per_V": {"r13": -1.58, "r42": 1.11, "r51": -0.91, "r23": 0.61, "r33": -0.5}, "electrons_parts_pm_per_V": {"r13": -0.48, "r42": 0.32, "r51": -0.49, "r23": 0.31, "r33": -0.08}, "ions_parts_pm_per_V": {"r13": -1.1, "r42": 0.79, "r51": -0.42, "r23": 0.3, "r33": -0.42}, "refractive_indices_for_light_polarised": {"along a": 1.493, "along b": 1.486, "along c": 1.476}}, "structure": {"cell": {"a": 7.765, "b": 14.376, "c": 6.949}, "sites": [["Cs", "2a", 0, 0, -0.0099], ["Na", "2b", 0, 0.5, 0.3217], ["Na", "4d", 0, 0.2795, 0.2729], ["H", "8e", 0.0993, 0.2444, 0.9038], ["H", "8e", 0.0989, 0.3598, 0.6557], ["P", "8e", 0.1952, 0.1018, 0.5039], ["O", "4c", 0.2016, 0, 0.4043], ["O", "4d", 0, 0.1066, 0.5802], ["O", "4d", 0, 0.2147, 0.9626], ["O", "4d", 0, 0.3696, 0.5718], ["O", "8e", 0.1962, 0.3953, 0.1789], ["O", "8e", 0.2215, 0.169, 0.3429]], "relaxed_in": "r²SCAN", "starting_structure": "a measured one from the Crystallography Open Database"}, "ground_state": {"method": "r²SCAN", "program": "dft", "energy_above_hull_meV_per_atom": 33, "magnetic_order": "none"}, "notes_on_the_results": {"notes": ["The electrons' response keeps r²SCAN's own gap, which is about 5.9 eV on its k-mesh, though a mesh can miss the band edges. The cell is clamped, as above its acoustic resonances, so the part that a piezoelectric strain adds is left out.", "The product n³r is largest for about the same light and field as r.", "The ratio of n³r to the clamped permittivity along the field is largest for about the same light and field as r."]}, "run_times": {"this_property": ["r²SCAN DFPT Raman tensors and χ⁽²⁾ with their ground state (32 atoms, 3×3×3 k-mesh, further k-points of its own for the field's response): 74 s on 16 vCPUs (Intel Xeon).", "r²SCAN DFPT Γ-point phonons, permittivity and Born charges with their ground state (32 atoms, 32 k-points, further k-points of its own for the field's response): 2.4 min on 16 vCPUs (Intel Xeon).", "Together these used 58 vCPU-minutes."]}}